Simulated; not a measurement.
{"formula": "Ag3In(PO4)2", "space_group": "C2/m", "property": "refractive index and optical absorption", "method": {"name": "r²SCAN by independent particles, moved to HSE06's gap, without excitons, local fields, phonons or spin–orbit coupling", "program": "dft", "known_error": "In our tests on 54 crystals with direct gaps over 1.2 eV, it missed the refractive index measured below the gap by 3% on average, while Abbe numbers were about a quarter too high, and absorption near the edge was often only half the measured."}, "notes": ["The onsets share the error of HSE06's gap. In our tests on 80 compounds of Cu or Ag, HSE06 missed the measured gap by 0.35 eV on average, and was usually too narrow.", "The remaining notes are on the crystal's structure and ground state.", "r²SCAN puts Cu's and Ag's filled d levels too high, so such a compound's gap is typically 0.8 to 1.5 eV too narrow, and can close."], "caution": "Some of these results are doubtful; see the notes after them.", "values": {"refractive_index_at_long_wavelengths": 1.84, "electronic_permittivity": 3.4, "refractive_index_at_589_nm": 1.87, "refractive_index_at_589_nm_by_polarisation": {"at 23° from c": 1.87, "along b": 1.87, "at 18° from a": 1.88}, "birefringence_at_long_wavelengths": 0.016, "birefringence_at_589_nm": 0.017, "abbe_number": 40, "onset_of_direct_absorption_at_1_per_μm_eV": 4.08, "onset_above_band_gap_eV": 1.1, "onset_of_direct_absorption_at_10_per_μm_eV": 5.7, "direct_absorption_at_589_nm_per_μm": 0, "efficiency_of_an_ideal_solar_cell_0.5_μm_thick_by_direct_absorption_percent": 0.3}, "structure": {"cell": {"a": 8.73, "b": 5.52, "c": 7.36, "beta": 94.53}, "sites": [["Ag", "2a", 0, 0, 0], ["Ag", "4i", 0.3378, 0, 0.8298], ["In", "2c", 0, 0, 0.5], ["P", "4i", 0.3386, 0, 0.2926], ["O", "4i", 0.2384, 0, 0.4528], ["O", "4i", 0.2415, 0, 0.109], ["O", "8j", 0.0544, 0.274, 0.7032]], "relaxed_in": "r²SCAN", "starting_structure": "a calculated one from the Materials Project"}, "ground_state": {"method": "r²SCAN", "program": "dft", "energy_above_hull_meV_per_atom": 5, "magnetic_order": "none"}, "notes_on_the_results": {"notes": ["Every transition is moved up by 1.24 eV, which makes the least direct gap 3.30 eV, as in HSE06. The band gap in HSE06 is 2.98 eV, and without phonons nothing is absorbed between the two.", "The transition across r²SCAN's least direct gap, at Γ, is forbidden or nearly so: its Kane energy 2|p|²/m is under 0.01 eV. The first transition at that point whose mean Kane energy is 1 eV or more lies 2.73 eV higher.", "Direct absorption that is under 1 per μm, but can still matter in a thick piece, begins at the least direct gap of 3.30 eV.", "Some polarisation reaches 1 per μm at 4.01 eV, and at 4.35 eV all of them do, a spread of 0.33 eV.", "Up to 10 eV, the mean ε₂, smoothed, has a peak of 3.0 at 8.7 eV.", "Sunlight (AM1.5G) offers 1.9 mA/cm² above the band gap of 2.98 eV, of which a film 500 nm thick on a mirror, with no reflection at its front, absorbs 0.1. With only the radiative loss of a perfect absorber with that gap, a film's efficiency would be 0.3%. That counts only direct absorption. With so indirect a gap a real film also absorbs with a phonon's help, as silicon does, and could be far more efficient."]}, "run_times": {"this_property": ["HSE06 single point with band energies (14 atoms, 48 k-points, bands at 1 k-point): 59 s on 16 vCPUs (AMD EPYC).", "r²SCAN single point with independent-particle optics, 2 runs (14 atoms, 96 k-points): 17 s (1 k-point for the optics, 20 empty bands) and 3.9 min (40 empty bands) on 4 vCPUs (Intel Xeon).", "Together these used 33 vCPU-minutes."]}}